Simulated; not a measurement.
{"formula": "CrTe2", "space_group": "Cmce", "property": "one free layer's structure and bands, and the energy to peel it off the crystal", "method": {"name": "r²SCAN+rVV10", "program": "dft", "known_error": "Layers with moments or a Hubbard U are all but untested against measurement, and in our tests of r²SCAN+rVV10 on others its exfoliation energies lay within the wide scatter of measurements for three crystals and 35% under the one measurement for a fourth, and of gapless layers only graphene has been compared, whose work function it put 0.3 eV too low."}, "notes": ["Energies are for each Å² that the layer has in the crystal.", "The layer's values leave out spin–orbit coupling.", "The free layer keeps the order of spins that it has within the crystal, and no other was tried.", "r²SCAN can give a metal moments that the real one lacks, so the layer's may be false, and so may the bands that it has with them.", "The shortest contact between the crystal's layers is Te–Te.", "The layer was relaxed with about 14 Å of vacuum between its images, keeping its symmetry, and wasn't tested for distortions or unstable vibrations. Its cell is converged to about 0.3% by its stress, with any steps made between relaxations in fixed cells.", "The space group and the ground state are the bulk crystal's, as are the sizes of the errors in the later notes, though their warnings about the method hold for the layer too.", "The remaining notes are on the crystal's structure and ground state.", "r²SCAN+rVV10 can give a metal moments that are too large, or that the real one lacks, and can choose the wrong order.", "r²SCAN's large moments on Cr made several metals' volumes over 5% too large in our tests."], "caution": "Some of these results are doubtful; see the notes after them.", "structure": {"free_layer": {"layer_group_in_its_standard_setting": "p-3m1", "cell": {"a": 3.67, "b": 3.67, "gamma": 120.0}, "columns": ["element", "x", "y", "height_Å", "moment_within_its_sphere_μB"], "atoms": [["Cr", 0.0, 0.0, 0.0, 2.93], ["Te", 0.3333, 0.6667, -1.681, -0.19], ["Te", 0.6667, 0.3333, 1.681, -0.19]], "relaxed_in": "r²SCAN+rVV10"}, "bulk_crystal": {"cell": {"a": 3.831, "b": 6.601, "c": 12.615}, "sites": [["Cr", "4a", 0, 0, 0], ["Te", "8f", 0, 0.1663, 0.3769]], "relaxed_in": "r²SCAN+rVV10", "starting_structure": "a calculated one from the Alexandria database"}}, "values": {"exfoliation_energy_meV_per_Å2": 24.0, "exfoliation_energy_meV_per_atom": 101, "exfoliation_energy_without_relaxing_the_layer_meV_per_Å2": 30.4, "exfoliation_energy_from_a_better_stacking_meV_per_Å2": 25.3, "layer_band_gap_eV": 0.0, "layer_states_at_fermi_level_per_eV_per_atom": 0.39, "layer_work_function_eV": 5.52, "layer_magnetic_order": "ferromagnetic", "layer_net_moment_μB_per_formula_unit": 2.5, "layer_thickness_between_outermost_nuclei_Å": 3.36, "layer_strain_when_freed_percent": {"least": -4.2, "greatest": -3.7}, "layer_spacing_in_the_crystal_Å": 6.31, "shortest_contact_between_layers_Å": 3.73}, "ground_state": {"method": "r²SCAN+rVV10", "program": "dft", "energy_above_hull_meV_per_atom": 33, "magnetic_order": "ferromagnetic", "kind_of_order_is_decided_in_this_method": false}, "notes_on_the_results": {"notes": ["By an estimate from runs of rigid layers, the crystal would gain 1.3 meV/Å² by sliding its layers to another stacking.", "The layer's energy falls unusually far as it relaxes. That may mean that its electrons have settled in another state than the crystal's, and then its values are false.", "The remaining notes are on the crystal's structure and ground state.", "Another structure of this formula, one from the Materials Project in space group P-3m1, lies 15 meV per atom below the crystal.", "The magnetic order is undecided, since the lowest states are too close to rank with confidence."]}, "run_times": {"this_property": ["r²SCAN+rVV10 single point, 10 runs (6 atoms, 1,350 k-points, spin-polarised): 21 to 95 s each on 16 vCPUs (AMD EPYC), summing to 11 min.", "r²SCAN+rVV10 single point, 2 runs (3 atoms, 225 k-points, spin-polarised, cell with vacuum): 15 to 25 s each on 4 vCPUs (AMD EPYC).", "r²SCAN+rVV10 relaxation in a fixed cell, 4 runs (3 atoms, 225 k-points, spin-polarised, cell with vacuum): from 6 s (3 steps) to 10 s (4 steps) on 16 vCPUs (AMD EPYC), summing to 33 s.", "r²SCAN+rVV10 single point with band energies (3 atoms, 225 k-points, bands at 138 k-points, spin-polarised, cell with vacuum): 10 s on 16 vCPUs (AMD EPYC).", "Together these used 3.1 vCPU-hours."]}}